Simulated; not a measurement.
{"formula": "C20H18S2", "space_group": "Cmc2_1", "property": "relaxed structure and formation energy", "method": {"name": "r²SCAN+rVV10", "program": "dft", "known_error": "On molecular and organic crystals with hydrogen in our tests, none with a Hubbard U, it put 14 formation energies 0.1 eV per atom below their measured enthalpies, and made volumes 5% too small, on average. Its competing phases and elements may have used any of our builds. Put on one zero, their energies agreed within 0.13 meV per atom in nine of ten, but about one magnetic run in fifty ended in another state."}, "notes": ["The hull is built from a list of measured and predicted phases of these elements, in the same method. Most of those were relaxed by a learned potential and then loosely by DFT, which in a few left the potential's cell as it was.", "The formation energy leaves out zero-point energy, which matters with so much hydrogen.", "The cohesive energy is relative to free atoms, and not to free molecules.", "An organic compound can lie far above the hull and still keep, since its bonds change only over high barriers.", "The groups are judged by their atoms' distances, and leave out bonds to metals.", "A label such as C1 counts that element's sites, in the structure's order.", "The formation energy is relative to graphite, H₂ molecules and orthorhombic S₈.", "Our list of phases has no other structure of this formula, so none was compared.", "In a crystal of molecules, the gap in r²SCAN+rVV10 was typically 35 to 45% narrower than by G₀W₀ in our tests."], "structure": {"cell": {"a": 31.574, "b": 7.394, "c": 6.751}, "sites": [["C", "4a", 0, 0.1332, 0], ["C", "4a", 0, 0.3296, 0.3521], ["C", "8b", 0.038, 0.281, 0.2634], ["C", "8b", 0.0383, 0.1822, 0.0874], ["C", "8b", 0.0796, 0.1356, 0.9894], ["C", "8b", 0.1368, 0.252, 0.6945], ["C", "8b", 0.1509, 0.3692, 0.5449], ["C", "8b", 0.1646, 0.1228, 0.7716], ["C", "8b", 0.1923, 0.359, 0.4763], ["C", "8b", 0.206, 0.1143, 0.7011], ["C", "8b", 0.2202, 0.2324, 0.5556], ["H", "4a", 0, 0.0578, 0.862], ["H", "4a", 0, 0.4055, 0.4897], ["H", "8b", 0.0678, 0.3209, 0.3307], ["H", "8b", 0.0803, -0.0058, 0.943], ["H", "8b", 0.1063, 0.1622, 0.0883], ["H", "8b", 0.1294, 0.4697, 0.4843], ["H", "8b", 0.1546, 0.0287, 0.8854], ["H", "8b", 0.2024, 0.4513, 0.3606], ["H", "8b", 0.2271, 0.0125, 0.7612], ["H", "8b", 0.2527, 0.2255, 0.5037], ["S", "8b", 0.0842, 0.2813, 0.773]], "relaxed_in": "r²SCAN+rVV10", "before_relaxation": {"source": "a measured one from the Crystallography Open Database", "space_group": "Cmc2_1", "cell": {"a": 32.072, "b": 7.605, "c": 6.822}, "sites": [["C", "4a", 0, 0.1361, 0], ["C", "4a", 0, 0.3329, 0.3407], ["C", "8b", 0.0373, 0.2834, 0.256], ["C", "8b", 0.0378, 0.1852, 0.0844], ["C", "8b", 0.0785, 0.1379, 0.9876], ["C", "8b", 0.1362, 0.252, 0.7008], ["C", "8b", 0.1504, 0.3667, 0.5565], ["C", "8b", 0.1633, 0.1252, 0.7746], ["C", "8b", 0.1909, 0.3568, 0.4893], ["C", "8b", 0.2039, 0.1173, 0.7062], ["C", "8b", 0.2182, 0.2314, 0.5657], ["H", "4a", 0, 0.0688, 0.8845], ["H", "4a", 0, 0.4004, 0.4561], ["H", "8b", 0.0626, 0.3164, 0.3151], ["H", "8b", 0.0782, 0.0145, 0.9462], ["H", "8b", 0.1017, 0.1552, 0.0789], ["H", "8b", 0.1323, 0.4517, 0.5044], ["H", "8b", 0.1541, 0.0453, 0.8704], ["H", "8b", 0.2002, 0.4349, 0.3919], ["H", "8b", 0.2221, 0.0319, 0.7571], ["H", "8b", 0.2459, 0.225, 0.5214], ["S", "8b", 0.0841, 0.2809, 0.7771]]}}, "values": {"formation_energy_eV_per_atom": -0.002, "energy_above_hull_meV_per_atom": 143, "cohesive_energy_eV_per_atom": 5.06, "band_gap_eV": 3.41, "gap_is_direct": false, "least_direct_gap_eV": 3.43, "density_g_per_cm3": 1.36, "volume_Å3_per_atom": 9.85, "magnetic_order": "none", "covalent_groups_of_non_metals_per_formula_unit": {"C20H18S2": 1}, "dimensions_of_bonding": 0, "is_polar": true, "nearest_neighbours_Å": {"C–H": 1.08, "C–C": 1.39, "C–S": 1.76}, "neighbours": {"C1, C2, C3, C7, C8, C9, C10 and C11": "1 H at 1.08 to 1.09 Å and 2 C at 1.39 to 1.40 Å (C–C–C 119 to 121°)", "C4": "3 C (2 at 1.39 and 1 at 1.50 Å)", "C5": "2 H at 1.09 Å (109° apart), 1 C at 1.50 Å and 1 S at 1.82 Å (C–C–S 107°)", "C6": "2 C at 1.40 Å (119° apart) and 1 S at 1.76 Å", "H1, H2, H3, H4, H5, H6, H7, H8, H9 and H10": "1 C at 1.08 to 1.09 Å", "S": "2 C at 1.76 and 1.82 Å (104° apart)"}, "lowest_mixture_of_other_formulas": [{"formula": "CH4", "space_group": "I-43m", "share_of_atoms": 0.562, "formation_energy_eV_per_atom": -0.258, "structure_is_from": "the Materials Project"}, {"formula": "C", "share_of_atoms": 0.388}, {"formula": "S", "share_of_atoms": 0.05}], "energy_above_that_mixture_meV_per_atom": 143}, "measured": ["Measured at 228 K: a = 32.072 Å, b = 7.605 Å and c = 6.822 Å (Stewart et al., Acta Crystallographica E, 2010; COD 2225229). The relaxed volume is 5.3% smaller. In the measured cell, the relaxed fractional coordinates put every atom but H within 0.11 Å of its measured place, and every H within 0.26 Å. A measured place of H is often rough, above all where it was found with X-rays, which hardly see H and put it too near the atom that it is bonded to."], "notes_on_the_results": {"notes": ["DFT reaches this structure both by itself and after a learned potential has taken the relaxation's first steps. No distortion of lower symmetry was looked for, except any that an order of spins or orbitals brings, so the crystal may be unstable against one.", "Its volume ends 5% smaller than in the measured structure from which it began. The calculation leaves out thermal and zero-point expansion.", "The strongest bonds, judged by their lengths, form separate C₂₀H₁₈S₂ groups, and the shortest contact between those is H–H at 2.34 Å. Between atoms other than H it is C–C at 3.53 Å.", "No moments survive from a start with parallel spins.", "The band gap is indirect, from the zone-boundary point k = (1, 0, 0) to Γ. At their nearest, the two edges' k-points lie 0.20 Å⁻¹ apart. The least direct gap lies at Γ. Here k is in the reciprocal axes of the conventional cell."]}, "run_times": {"relaxation_and_ground_state": ["The learned potential PET-MAD, first guess at the structure, which DFT may not use (80 atoms): 35 s on 4 vCPUs (AMD EPYC).", "r²SCAN+rVV10 single point, 2 runs (80 atoms, 12 k-points, spin-polarised): 18 to 36 s each on 16 vCPUs.", "r²SCAN+rVV10 relaxation, 4 runs (80 atoms): from 14 s (12 k-points, 2 steps) to 72 s (60 k-points, 2 steps) on 16 vCPUs, summing to 2.6 min.", "r²SCAN+rVV10 single point with band energies, 2 runs (80 atoms, 12 k-points): 31 s (bands at 21 k-points) and 35 s (bands at 28 k-points) on 16 vCPUs (AMD EPYC).", "Together these used 76 vCPU-minutes."]}}